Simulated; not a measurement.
{"formula": "YV6Ge6", "space_group": "P6/mmm", "property": "electric field gradients and quadrupole couplings", "method": {"name": "r²SCAN", "program": "dft", "known_error": "In our tests on 74 crystals, 83 quadrupole couplings of various elements lay typically 10% from the measured ones, and within 25% four times in five, though small ones can be far off."}, "notes": ["The gradients are for atoms at rest. Vzz is the tensor's principal value of largest size. A coupling is the size of eQVzz/h, for the isotope's tabulated quadrupole moment Q (Stone, IAEA, INDC(NDS)-0833, 2021). A site's number counts its element's sites in the structure's order."], "caution": "Some of these results are doubtful; see the notes after them.", "values": {"sites": {"Y": {"Vzz_1e21_V_per_m2": -2.23, "asymmetry": 0.0}, "V": {"Vzz_1e21_V_per_m2": -5.56, "asymmetry": 0.79, "Vzz_axis": "at right angles to c", "isotope": "51V", "quadrupole_coupling_size_MHz": 6.99, "highest_NQR_line_MHz": 1.4}, "Ge1": {"Vzz_1e21_V_per_m2": -12.6, "asymmetry": 0.0, "isotope": "73Ge", "quadrupole_coupling_size_MHz": 59.8, "highest_NQR_line_MHz": 9.97}, "Ge2": {"Vzz_1e21_V_per_m2": -18.4, "asymmetry": 0.0, "isotope": "73Ge", "quadrupole_coupling_size_MHz": 87.3, "highest_NQR_line_MHz": 14.6}, "Ge3": {"Vzz_1e21_V_per_m2": 4.03, "asymmetry": 0.0, "isotope": "73Ge", "quadrupole_coupling_size_MHz": 19.1, "highest_NQR_line_MHz": 3.19}}}, "structure": {"cell": {"a": 5.225, "c": 8.429}, "sites": [["Y", "1a", 0, 0, 0], ["V", "6i", 0.5, 0, 0.2516], ["Ge", "2c", "1/3", "2/3", 0], ["Ge", "2d", "1/3", "2/3", 0.5], ["Ge", "2e", 0, 0, 0.3406]], "relaxed_in": "r²SCAN", "starting_structure": "a guess, made by putting other elements into another crystal's structure, and relaxing or resizing it with learned potentials"}, "ground_state": {"method": "r²SCAN", "program": "dft", "energy_above_hull_meV_per_atom": 0, "magnetic_order": "none"}, "notes_on_the_results": {"notes": ["By Löwdin's projections, V's d orbitals hold 4.00 electrons, and dxy + dx²−y² − (dxz + dyz)/2 − dz² is −0.19, with z along the axis of Vzz. These counts move charge from anions to cations, so they compare only between sites with like neighbours, and to about 0.03 electron. A positive imbalance makes Vzz more positive, but uneven p orbitals, which aren't counted, often outweigh it.", "At Y, Ge1, Ge2 and Ge3, a coarser mesh of k-points may change the gradient by up to a quarter, or by 0.04 × 10²¹ V/m² where it is small."]}, "run_times": {"this_property": ["r²SCAN single point with electric field gradients (13 atoms, 1,152 k-points): 11 s on 16 vCPUs (AMD EPYC).", "r²SCAN single point with electric field gradients (13 atoms, 600 k-points): 22 s on 4 vCPUs (AMD EPYC).", "r²SCAN single point (13 atoms, 600 k-points): 31 s on 4 vCPUs (AMD EPYC).", "Together these used 6.5 vCPU-minutes."]}}